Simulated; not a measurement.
{"formula": "NbRhP", "space_group": "P-62m", "property": "optical response and colour of a metal", "method": {"name": "r²SCAN", "program": "dft", "known_error": "In our tests on 21 metals, its reflectance near 633 nm missed the measured one by 4 percentage points in the median, but by 19 to 28 in copper, TiN and AuAl₂, and in an earlier test by 38 in VN."}, "notes": ["The spectrum is that of independent particles, without local fields or spin–orbit coupling. The free electrons' damping isn't calculated, but taken as 0.1 eV. The transitions between bands are smeared by 0.1 eV, and their lifetimes, which would smooth peaks and dips, are left out.", "A reflectance is a flat surface's at normal incidence, and the colour is that of its mirror reflection in daylight. They and ε are means over polarisations. The film is free-standing and has that mean ε, and the sunlight is AM1.5G. The sphere is far smaller than the wavelength, and a value for a range is a mean over photon energy. The dip is the lowest clear local minimum from 390 to 750 nm, and its place is only rough.", "The lowest plasmon is taken as the first energy at which ε₁ rises through zero with an ε₂ under 2, or under 5 if that zero is sharp. The strongest peak of energy loss can lie far higher. Over 8 eV ε₁ often grazes zero, so the plasmon can be many eV wide, and another zero could have counted. Its energy hasn't been tested against measurement."], "caution": "The crystal's structure or ground state is in some doubt; see the notes after the results.", "values": {"unscreened_plasma_energy_of_free_electrons_eV": 2.28, "least_unscreened_plasma_energy_over_polarisations_eV": 2.15, "polarisation_of_plasmon_and_onset": "along c", "lowest_plasmon_eV": 22.01, "interband_onset_eV": null, "reflectance_percent": {"450 nm": 47, "550 nm": 47, "633 nm": 58, "650 nm": 57}, "permittivity_at_633_nm": {"ε1": 0.99, "ε2": 28}, "dip_in_reflectance": {"wavelength_nm": 420, "reflectance_percent": 46}, "interband_ε2": {"0.5 eV": 71, "0.75 eV": 41, "1 eV": 43, "1.25 eV": 33, "1.5 eV": 29, "2 eV": 25, "3 eV": 18, "5 eV": 10}, "colour_CIELAB": {"L*": 76, "a*": 5, "b*": 3, "C*": 6}, "sunlight_absorbed_by_an_opaque_piece_percent": 45, "daylight_through_a_10_nm_film_percent": 24, "width_of_hyperbolic_range_eV": 0.0, "absorption_of_a_small_sphere_in_water_um2_per_um3": {"400 to 700 nm": 11, "700 to 1350 nm": 4.1}, "mean_interband_ε2_from_800_to_2500_nm": 41}, "structure": {"cell": {"a": 6.255, "c": 3.793}, "sites": [["Nb", "3f", 0.4021, 0, 0], ["Rh", "3g", 0.7339, 0, 0.5], ["P", "1a", 0, 0, 0], ["P", "2d", "1/3", "2/3", 0.5]], "relaxed_in": "r²SCAN", "starting_structure": "a calculated one from the Open Quantum Materials Database"}, "ground_state": {"method": "r²SCAN", "program": "dft", "energy_above_hull_meV_per_atom": 26, "magnetic_order": "none"}, "notes_on_the_results": {"notes": ["The free electrons' plasma energy is 2.28 eV (2.2 across c and 2.5 along c). The plasmon is given for light polarised along c, where the crystal conducts best. That polarisation's ε₁ first rises through zero at 0.27 eV, but with an ε₂ of 64 that is too damped to count as a plasmon. The lowest zero that is sharp, or has little loss, is the plasmon at 22.01 eV.", "For light polarised along c, the ε₂ of the transitions between bands is already over 1 at 0.3 eV, the lowest energy that is looked at, so no onset is given. A clear window, in which it stays under 1 just above the plasmon, is looked for only where the plasmon lies under 5 eV.", "At 633 nm, depending on the polarisation, it reflects 60% across c and 53% along c, a contrast of 7 points.", "The absorption of a small sphere of it in water has no strong, clear peak between 0.5 and 5 eV, but rises to 50 μm² per μm³ by 5 eV. The sphere's plasmon needs ε₁ near −3.5 and a small ε₂.", "From 5.00 eV to 6.44 eV, ε₁ is negative for one polarisation and positive for another, and that is the widest of several such stretches. But to count as hyperbolic it has to be larger in size than ε₂ in both, and no such range is 0.05 eV wide. Within that stretch it comes nearest at 5.20 eV, where ε is −1.8 + 9.6i across c and 1.7 + 9.0i along c.", "The remaining notes are on the crystal's structure and ground state.", "The crystal lies 26 meV per atom above another structure of this formula, one from the Materials Project in space group Pnma."]}, "run_times": {"this_property": ["r²SCAN single point with independent-particle optics (9 atoms, 588 k-points, 123 bands, k·p interpolation between the k-points): 1.7 min on 4 vCPUs (Intel Xeon)."]}}